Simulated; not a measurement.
{"formula": "CsGdZnTe3", "space_group": "Cmcm", "property": "dielectric response", "method": {"name": "r²SCAN+rVV10 finite displacements for the vibrations and the Born charges, by forces and Berry phases, and PBEsol perturbation theory for the electronic permittivity, at 0 K, in its magnetic order and averaged over that order's domains", "program": "dft", "known_error": "In our tests on magnetic insulators, nearly all with a U, PBEsol's electronic permittivity on its own structures was typically 17% above the measured one (17 crystals, whose mean errors ran from 5 to 40%), and in CrN, where it stood in as it does here, both permittivities were about 35% above those of one measured film."}, "notes": ["The indices and the reflectance, at normal incidence, hold well below the gap and above the vibrations, and the polarisability is by Clausius and Mossotti's relation. A single permittivity is a mean over directions, and the single index and the reflectance follow from the mean electronic permittivity. The principal indices are listed lowest first, and the birefringence is their spread.", "Tensors have x along a and y in the plane of a and b, and a Born tensor is that of the atom at its site's listed position, with a row for each direction of the field. An element's sites are numbered in the structure's order.", "The listed frequencies are harmonic, at Γ and transverse, with each degenerate set given once. Stability away from Γ wasn't calculated.", "The values leave out spin–orbit coupling.", "The remaining notes are on the crystal's structure and ground state.", "The gap in r²SCAN+rVV10 is typically 20 to 30% too narrow, by our tests.", "With spin–orbit coupling a gap in r²SCAN+rVV10 is usually too narrow, so it needn't be nearer the real one than the gap without.", "r²SCAN+rVV10 can choose the wrong magnetic order, or give one to a crystal that really has none."], "caution": "Some of these results are doubtful; see the notes after them.", "structure": {"cell": {"a": 4.413, "b": 16.711, "c": 11.714}, "sites": [["Cs", "4c", 0, 0.2563, 0.25], ["Gd", "4a", 0, 0, 0], ["Zn", "4c", 0, 0.5403, 0.25], ["Te", "4c", 0, 0.9419, 0.25], ["Te", "8f", 0, 0.376, 0.5592]], "relaxed_in": "r²SCAN+rVV10", "starting_structure": "a measured one from the Crystallography Open Database"}, "values": {"static_permittivity": 12.3, "electronic_permittivity": 7.15, "ionic_permittivity": 5.15, "refractive_index": 2.67, "principal_refractive_indices": [2.301, 2.833, 2.85], "birefringence": 0.55, "reflectance_below_the_gap": 0.208, "electronic_polarisability_Å3_per_formula_unit": 34.7, "static_permittivity_tensor": [[14.6, 0, 0], [0, 7.55, 0], [0, 0, 14.7]], "electronic_permittivity_tensor": [[8.12, 0, 0], [0, 5.29, 0], [0, 0, 8.03]], "born_charges_e": [{"site": "Cs", "mean": 1.41, "tensor": [[1.09, 0, 0], [0, 1.9, 0], [0, 0, 1.25]]}, {"site": "Gd", "mean": 3.56, "tensor": [[4.44, 0, 0], [0, 1.6, 0.46], [0, 0.54, 4.62]]}, {"site": "Zn", "mean": 1.55, "tensor": [[2.0, 0, 0], [0, 0.74, 0], [0, 0, 1.91]]}, {"site": "Te1", "mean": -2.23, "tensor": [[-2.27, 0, 0], [0, -1.11, 0], [0, 0, -3.32]]}, {"site": "Te2", "mean": -2.14, "tensor": [[-2.63, 0, 0], [0, -1.57, 0.07], [0, 0.14, -2.23]]}], "infrared_active_frequencies_cm-1": [27, 55, 59, 61, 62, 67, 70, 100, 107, 121, 121, 126, 140, 144, 181, 188], "permittivity_that_each_adds": [0.13, 0.0, 0.06, 0.05, 0.01, 0.72, 0.55, 0.0, 1.57, 0.02, 0.54, 0.82, 0.4, 0.09, 0.09, 0.1], "other_optical_frequencies_cm-1": [39, 42, 44, 46, 61, 61, 66, 92, 95, 107, 108, 114, 119, 123, 136, 161, 187], "highest_polar_longitudinal_frequency_cm-1": 194}, "ground_state": {"method": "r²SCAN+rVV10", "program": "dft", "energy_above_hull_meV_per_atom": 0, "magnetic_order": "antiferromagnetic"}, "notes_on_the_results": {"notes": ["Perturbation theory here doesn't take r²SCAN with spin, so the electronic permittivity is PBEsol's, on the same structure. HSE06 gave no electronic permittivity. The response to a field didn't converge with the k-points of our usual mesh, and no finer one was run. So PBEsol stood in for HSE06. In our tests PBEsol+U's value was 8 to 34% above HSE06's in seven magnets, and 81% in one with a narrow gap, so it doesn't compare well with another crystal's in HSE06.", "Of the 5.15 that the ions add to the mean permittivity, 1.57 comes from the vibration at 107 cm⁻¹ (kinetic energy 50% Gd and 49% Te), 0.82 from that at 126 cm⁻¹ (48% Gd, 39% Te and 12% Zn) and 0.72 from that at 67 cm⁻¹ (51% Te, 33% Gd and 14% Zn). The lowest vibration that adds 0.1 or more is at 27 cm⁻¹ (40% Te, 29% Gd and 29% Cs), and adds 0.13. The polar vibrations' mean frequency, weighted by what each adds and taken over inverse squares, is 83 cm⁻¹.", "The lowest optical vibration's kinetic energy is 40% Te, 29% Gd and 29% Cs, and the highest one's 64% Zn and 27% Te.", "The structure's symmetry forbids piezoelectricity.", "For comparison, the crystal was relaxed again and calculated wholly in PBEsol, without dispersion forces. Its volume there is 1.8% smaller. Its gap on the k-mesh is then 0.98 eV. That gives a mean electronic permittivity of 7.19 and a static one of 12.8, with the lowest vibration at 22 cm⁻¹. That relaxation, and any run in PBEsol with phonons or Berry phases, count in this record's times, but not in its values.", "A separate calculation in HSE06, on the structure that is given, and free to go on to a finer k-mesh, gave a mean electronic permittivity of 5.91.", "The remaining notes are on the crystal's structure and ground state.", "The ground state's band edges weren't searched for again with spin–orbit coupling, so its gap with that may be too wide."]}, "run_times": {"this_property": ["r²SCAN+rVV10 finite-difference Γ-point phonons with their ground state (24 atoms, 20 k-points, spin-polarised): 10 min on 16 vCPUs (AMD EPYC).", "r²SCAN+rVV10 single point with Berry-phase polarisation, 22 runs (24 atoms, 48 k-points, spin-polarised): 29 s to 3.4 min each on 16 vCPUs, summing to 36 min.", "HSE06 single point (24 atoms, 6 k-points, spin-polarised): 73 s on 16 vCPUs (AMD EPYC).", "HSE06 DFPT permittivity and Born charges with their ground state (24 atoms, 6 k-points, spin-polarised): 70 min on 32 vCPUs (AMD EPYC).", "PBEsol single point (24 atoms, 12 k-points, spin-polarised): 33 s on 4 vCPUs (AMD EPYC).", "PBEsol single point, 2 runs (24 atoms, spin-polarised): 20 s (48 k-points) and 29 s (64 k-points) on 16 vCPUs (AMD EPYC).", "PBEsol single point with band energies, 5 runs (24 atoms, spin-polarised): from 30 s (60 k-points, bands at 10 k-points) to 1.7 min (60 k-points, bands at 87 k-points) on 16 vCPUs (AMD EPYC), summing to 5.1 min.", "PBEsol DFPT permittivity and Born charges with their ground state (24 atoms, 36 k-points, further k-points of its own for the field's response, spin-polarised): 5.1 min on 16 vCPUs (AMD EPYC).", "PBEsol relaxation, 2 runs (24 atoms, spin-polarised): 28 s (60 k-points, 2 steps) and 39 s (24 k-points, 7 steps) on 16 vCPUs (AMD EPYC).", "PBEsol DFPT Γ-point phonons, permittivity and Born charges with their ground state (24 atoms, 36 k-points, further k-points of its own for the field's response, spin-polarised): 10 min on 16 vCPUs (AMD EPYC).", "Together these used 56 vCPU-hours."]}}